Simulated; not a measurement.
{"formula": "Mg2CoNb2O8", "space_group": "C2/c", "property": "infrared spectrum", "method": {"name": "r²SCAN+U (U = 2.3 eV on Co), from the harmonic vibrations at Γ and the Born charges, with those charges from Berry phases, and with the electronic permittivity in HSE06", "program": "dft", "known_error": "In our tests of r²SCAN on 200 measured infrared and Raman lines of 41 crystals, half of the frequencies were within 1.6% and nine in ten within 7%, soft ones worst, but no intensity was compared with a measurement; none of those tests was on a magnet."}, "notes": ["In our tests HSE06's electronic permittivity was 5% below the measured one in MnO, and 7 to 25% below PBEsol+U's in four oxides.", "By symmetry, the optical modes are 19Ag + 20Bg, seen in Raman spectra alone; and 18Au + 18Bu, seen in infrared spectra alone.", "Only a few kinds of bond are examined in naming a mode's motion, so it may also stretch others.", "The lines are at their harmonic, transverse frequencies. Stability away from Γ wasn't calculated. Intensities are areas, averaged over directions and for a mole of the formula as it's written. A relative one has the largest as 100, and is null where symmetry forbids the line. Brackets give the direction of the field that is absorbed. Only the main shares of the kinetic energy are given.", "The remaining notes are on the crystal's structure and ground state.", "In our tests on oxides, the gap in r²SCAN with a U missed measured ones by 0.5 eV on average, and was about as often too wide as too narrow.", "r²SCAN+U can choose the wrong magnetic order, or give one to a crystal that really has none."], "caution": "The crystal's structure or ground state is in some doubt; see the notes after the results.", "values": {"infrared_active_lines": 36, "strongest_line_cm-1": 668, "its_intensity_km_per_mol": 1670, "total_intensity_km_per_mol": 13201, "highest_polar_longitudinal_frequency_cm-1": 865, "lines": [{"frequency_cm-1": 105, "symmetry": "Au (∥ b)", "relative_intensity": 0, "raman_active": false, "kinetic_energy": "Nb 48%, Mg 26%"}, {"frequency_cm-1": 106, "symmetry": "Ag", "relative_intensity": null, "raman_active": true, "kinetic_energy": "Nb 72%, O 21%"}, {"frequency_cm-1": 109, "symmetry": "Bg", "relative_intensity": null, "raman_active": true, "kinetic_energy": "Nb 65%, O 28%"}, {"frequency_cm-1": 127, "symmetry": "Bu (⊥ b)", "relative_intensity": 1, "raman_active": false, "kinetic_energy": "O 39%, Co 27%, Mg 20%"}, {"frequency_cm-1": 147, "symmetry": "Bg", "relative_intensity": null, "raman_active": true, "kinetic_energy": "Nb 65%, O 20%"}, {"frequency_cm-1": 150, "symmetry": "Bg", "relative_intensity": null, "raman_active": true, "kinetic_energy": "Co 91%"}, {"frequency_cm-1": 152, "symmetry": "Ag", "relative_intensity": null, "raman_active": true, "kinetic_energy": "Co 42%, Nb 39%, O 16%"}, {"frequency_cm-1": 167, "symmetry": "Au (∥ b)", "relative_intensity": 3, "raman_active": false, "kinetic_energy": "O 46%, Mg 24%, Co 17%"}, {"frequency_cm-1": 179, "symmetry": "Bu (⊥ b)", "relative_intensity": 16, "raman_active": false, "kinetic_energy": "Co 47%, Nb 30%, O 22%"}, {"frequency_cm-1": 187, "symmetry": "Bu (⊥ b)", "relative_intensity": 8, "raman_active": false, "kinetic_energy": "O 34%, Co 30%, Nb 24%"}, {"frequency_cm-1": 197, "symmetry": "Ag", "relative_intensity": null, "raman_active": true, "kinetic_energy": "Mg 41%, Nb 27%, O 22%"}, {"frequency_cm-1": 197, "symmetry": "Bg", "relative_intensity": null, "raman_active": true, "kinetic_energy": "O 62%, Nb 17%"}, {"frequency_cm-1": 200, "symmetry": "Bu (⊥ b)", "relative_intensity": 10, "raman_active": false, "kinetic_energy": "O 34%, Nb 33%, Mg 18%"}, {"frequency_cm-1": 204, "symmetry": "Bg", "relative_intensity": null, "raman_active": true, "kinetic_energy": "Co 38%, Nb 29%, O 18%"}, {"frequency_cm-1": 212, "symmetry": "Ag", "relative_intensity": null, "raman_active": true, "kinetic_energy": "Mg 37%, Nb 31%, O 27%"}, {"frequency_cm-1": 219, "symmetry": "Au (∥ b)", "relative_intensity": 5, "raman_active": false, "kinetic_energy": "Co 46%, Nb 28%, O 23%"}, {"frequency_cm-1": 223, "symmetry": "Ag", "relative_intensity": null, "raman_active": true, "kinetic_energy": "Co 36%, Nb 35%, O 26%"}, {"frequency_cm-1": 236, "symmetry": "Au (∥ b)", "relative_intensity": 0, "raman_active": false, "kinetic_energy": "Mg 47%, O 30%, Nb 23%"}, {"frequency_cm-1": 238, "symmetry": "Bu (⊥ b)", "relative_intensity": 42, "raman_active": false, "kinetic_energy": "O 63%"}, {"frequency_cm-1": 245, "symmetry": "Bg", "relative_intensity": null, "raman_active": true, "kinetic_energy": "O 53%, Mg 29%"}, {"frequency_cm-1": 253, "symmetry": "Bu (⊥ b)", "relative_intensity": 47, "raman_active": false, "kinetic_energy": "O 72%"}, {"frequency_cm-1": 253, "symmetry": "Au (∥ b)", "relative_intensity": 14, "raman_active": false, "kinetic_energy": "O 68%, Nb 16%, Mg 15%"}, {"frequency_cm-1": 263, "symmetry": "Ag", "relative_intensity": null, "raman_active": true, "kinetic_energy": "O 82%"}, {"frequency_cm-1": 268, "symmetry": "Au (∥ b)", "relative_intensity": 1, "raman_active": false, "kinetic_energy": "Nb 54%, O 24%, Mg 15%"}, {"frequency_cm-1": 272, "symmetry": "Bg", "relative_intensity": null, "raman_active": true, "kinetic_energy": "Co 31%, Nb 29%, O 25%"}, {"frequency_cm-1": 279, "symmetry": "Bu (⊥ b)", "relative_intensity": 15, "raman_active": false, "kinetic_energy": "O 61%, Mg 23%"}, {"frequency_cm-1": 285, "symmetry": "Bg", "relative_intensity": null, "raman_active": true, "kinetic_energy": "O 76%"}, {"frequency_cm-1": 287, "symmetry": "Ag", "relative_intensity": null, "raman_active": true, "kinetic_energy": "Mg 47%, O 44%"}, {"frequency_cm-1": 293, "symmetry": "Ag", "relative_intensity": null, "raman_active": true, "kinetic_energy": "O 84%"}, {"frequency_cm-1": 298, "symmetry": "Au (∥ b)", "relative_intensity": 11, "raman_active": false, "kinetic_energy": "O 93%"}, {"frequency_cm-1": 316, "symmetry": "Bu (⊥ b)", "relative_intensity": 15, "raman_active": false, "kinetic_energy": "O 69%, Mg 26%"}, {"frequency_cm-1": 327, "symmetry": "Au (∥ b)", "relative_intensity": 0, "raman_active": false, "kinetic_energy": "Mg 45%, O 43%"}, {"frequency_cm-1": 328, "symmetry": "Ag", "relative_intensity": null, "raman_active": true, "kinetic_energy": "O 83%"}, {"frequency_cm-1": 339, "symmetry": "Ag", "relative_intensity": null, "raman_active": true, "kinetic_energy": "O 73%, Mg 20%"}, {"frequency_cm-1": 339, "symmetry": "Au (∥ b)", "relative_intensity": 0, "raman_active": false, "kinetic_energy": "O 62%, Mg 30%"}, {"frequency_cm-1": 340, "symmetry": "Bg", "relative_intensity": null, "raman_active": true, "kinetic_energy": "O 66%, Mg 20%"}, {"frequency_cm-1": 344, "symmetry": "Bu (⊥ b)", "relative_intensity": 41, "raman_active": false, "kinetic_energy": "O 72%, Co 17%"}, {"frequency_cm-1": 350, "symmetry": "Bg", "relative_intensity": null, "raman_active": true, "kinetic_energy": "O 80%"}, {"frequency_cm-1": 359, "symmetry": "Ag", "relative_intensity": null, "raman_active": true, "kinetic_energy": "Mg 71%, O 24%"}, {"frequency_cm-1": 373, "symmetry": "Bg", "relative_intensity": null, "raman_active": true, "kinetic_energy": "O 65%, Mg 23%"}, {"frequency_cm-1": 377, "symmetry": "Au (∥ b)", "relative_intensity": 13, "raman_active": false, "kinetic_energy": "O 61%, Mg 38%"}, {"frequency_cm-1": 385, "symmetry": "Bu (⊥ b)", "relative_intensity": 5, "raman_active": false, "kinetic_energy": "O 49%, Mg 31%, Nb 19%"}, {"frequency_cm-1": 401, "symmetry": "Au (∥ b)", "relative_intensity": 21, "raman_active": false, "kinetic_energy": "O 81%"}, {"frequency_cm-1": 415, "symmetry": "Bg", "relative_intensity": null, "raman_active": true, "kinetic_energy": "O 52%, Mg 43%"}, {"frequency_cm-1": 420, "symmetry": "Ag", "relative_intensity": null, "raman_active": true, "kinetic_energy": "O 94%"}, {"frequency_cm-1": 421, "symmetry": "Ag", "relative_intensity": null, "raman_active": true, "kinetic_energy": "O 74%, Mg 20%"}, {"frequency_cm-1": 435, "symmetry": "Bu (⊥ b)", "relative_intensity": 58, "raman_active": false, "kinetic_energy": "O 71%, Mg 24%"}, {"frequency_cm-1": 440, "symmetry": "Au (∥ b)", "relative_intensity": 27, "raman_active": false, "kinetic_energy": "O 92%"}, {"frequency_cm-1": 456, "symmetry": "Bg", "relative_intensity": null, "raman_active": true, "kinetic_energy": "O 57%, Mg 40%"}, {"frequency_cm-1": 476, "symmetry": "Bu (⊥ b)", "relative_intensity": 53, "raman_active": false, "kinetic_energy": "O 65%, Mg 25%"}, {"frequency_cm-1": 476, "symmetry": "Bg", "relative_intensity": null, "raman_active": true, "kinetic_energy": "O 58%, Mg 34%"}, {"frequency_cm-1": 481, "symmetry": "Ag", "relative_intensity": null, "raman_active": true, "kinetic_energy": "O 96%", "motion": "stretches Nb–O"}, {"frequency_cm-1": 488, "symmetry": "Au (∥ b)", "relative_intensity": 24, "raman_active": false, "kinetic_energy": "O 71%, Mg 28%"}, {"frequency_cm-1": 492, "symmetry": "Bg", "relative_intensity": null, "raman_active": true, "kinetic_energy": "O 91%"}, {"frequency_cm-1": 493, "symmetry": "Bu (⊥ b)", "relative_intensity": 69, "raman_active": false, "kinetic_energy": "O 92%", "motion": "stretches Nb–O"}, {"frequency_cm-1": 496, "symmetry": "Bu (⊥ b)", "relative_intensity": 5, "raman_active": false, "kinetic_energy": "Mg 51%, O 48%"}, {"frequency_cm-1": 528, "symmetry": "Ag", "relative_intensity": null, "raman_active": true, "kinetic_energy": "O 85%", "motion": "stretches Nb–O"}, {"frequency_cm-1": 531, "symmetry": "Au (∥ b)", "relative_intensity": 19, "raman_active": false, "kinetic_energy": "O 97%", "motion": "stretches Nb–O"}, {"frequency_cm-1": 534, "symmetry": "Bg", "relative_intensity": null, "raman_active": true, "kinetic_energy": "O 76%, Mg 21%"}, {"frequency_cm-1": 537, "symmetry": "Bu (⊥ b)", "relative_intensity": 20, "raman_active": false, "kinetic_energy": "O 81%"}, {"frequency_cm-1": 538, "symmetry": "Ag", "relative_intensity": null, "raman_active": true, "kinetic_energy": "O 83%, Mg 16%"}, {"frequency_cm-1": 582, "symmetry": "Bg", "relative_intensity": null, "raman_active": true, "kinetic_energy": "O 89%", "motion": "stretches Nb–O"}, {"frequency_cm-1": 586, "symmetry": "Au (∥ b)", "relative_intensity": 47, "raman_active": false, "kinetic_energy": "O 92%", "motion": "stretches Nb–O"}, {"frequency_cm-1": 590, "symmetry": "Bg", "relative_intensity": null, "raman_active": true, "kinetic_energy": "O 94%", "motion": "stretches Nb–O"}, {"frequency_cm-1": 593, "symmetry": "Bu (⊥ b)", "relative_intensity": 36, "raman_active": false, "kinetic_energy": "O 86%", "motion": "stretches Nb–O"}, {"frequency_cm-1": 594, "symmetry": "Ag", "relative_intensity": null, "raman_active": true, "kinetic_energy": "O 90%", "motion": "stretches Nb–O"}, {"frequency_cm-1": 602, "symmetry": "Au (∥ b)", "relative_intensity": 15, "raman_active": false, "kinetic_energy": "O 93%", "motion": "stretches Nb–O"}, {"frequency_cm-1": 668, "symmetry": "Bu (⊥ b)", "relative_intensity": 100, "raman_active": false, "kinetic_energy": "O 91%", "motion": "stretches Nb–O"}, {"frequency_cm-1": 670, "symmetry": "Au (∥ b)", "relative_intensity": 16, "raman_active": false, "kinetic_energy": "O 85%", "motion": "stretches Nb–O"}, {"frequency_cm-1": 694, "symmetry": "Bg", "relative_intensity": null, "raman_active": true, "kinetic_energy": "O 89%", "motion": "stretches Nb–O"}, {"frequency_cm-1": 769, "symmetry": "Ag", "relative_intensity": null, "raman_active": true, "kinetic_energy": "O 90%", "motion": "stretches Nb–O"}, {"frequency_cm-1": 780, "symmetry": "Au (∥ b)", "relative_intensity": 25, "raman_active": false, "kinetic_energy": "O 98%", "motion": "stretches Nb–O"}, {"frequency_cm-1": 800, "symmetry": "Bg", "relative_intensity": null, "raman_active": true, "kinetic_energy": "O 96%", "motion": "stretches Nb–O"}, {"frequency_cm-1": 809, "symmetry": "Bu (⊥ b)", "relative_intensity": 8, "raman_active": false, "kinetic_energy": "O 89%", "motion": "stretches Nb–O"}, {"frequency_cm-1": 857, "symmetry": "Ag", "relative_intensity": null, "raman_active": true, "kinetic_energy": "O 87%", "motion": "stretches Nb–O"}]}, "structure": {"cell": {"a": 18.871, "b": 5.949, "c": 5.132, "beta": 90.56}, "sites": [["Mg", "8f", 0.2292, 0.1405, 0.253], ["Co", "4e", 0, 0.1486, 0.25], ["Nb", "8f", 0.1151, 0.3306, 0.7557], ["O", "8f", 0.0584, 0.1243, 0.9127], ["O", "8f", 0.0703, 0.3898, 0.4186], ["O", "8f", 0.1873, 0.3959, 0.042], ["O", "8f", 0.1904, 0.1453, 0.6146]], "relaxed_in": "r²SCAN+U (U = 2.3 eV on Co)", "starting_structure": "a calculated one from the Materials Project"}, "ground_state": {"method": "r²SCAN+U", "program": "dft", "energy_above_hull_meV_per_atom": 15, "magnetic_order": "ferromagnetic", "kind_of_order_is_decided_in_this_method": false}, "notes_on_the_results": {"notes": ["The Born charges, as means over directions and each element's atoms, are 2.30 for Mg, 2.59 for Co, 5.61 for Nb and −2.30 for O. A line's dipole needn't follow from the mean Born charges, since their principal values run from −4.11 to −0.99 for O.", "The remaining notes are on the crystal's structure and ground state.", "The magnetic order is undecided, since the lowest states are too close to rank with confidence.", "The gap depends on the order: in r²SCAN+U and on the same k-points, another state, with opposed spins and no net moment, has a gap that is 0.09 eV wider."]}, "run_times": {"this_property": ["r²SCAN+U finite-difference Γ-point phonons with their ground state (26 atoms, 36 k-points, spin-polarised): 3.4 min on one H100 GPU.", "r²SCAN+U single point with Berry-phase polarisation, 8 runs (26 atoms, 80 k-points, spin-polarised): 12 to 20 s each on one H100 GPU, summing to 2.4 min.", "r²SCAN+U single point with Berry-phase polarisation, 32 runs (26 atoms, 80 k-points, spin-polarised): 91 s to 3.9 min each on 16 vCPUs, summing to 73 min.", "HSE06 single point (26 atoms, 15 k-points, spin-polarised): 4.5 min on 16 vCPUs (AMD EPYC).", "HSE06 DFPT permittivity and Born charges with their ground state (26 atoms, 15 k-points, spin-polarised): 13 min on 32 vCPUs (Intel Xeon).", "Together these used 27 vCPU-hours and 5.8 min of an H100."]}}